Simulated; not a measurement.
{"formula": "UB12", "space_group": "Fm-3m", "property": "relaxed structure and formation energy", "method": {"name": "r²SCAN", "program": "dft", "known_error": "On compounds of Pa to Cm in our tests, with or without rVV10, it missed over 50 measured formation enthalpies by 0.07 to 0.08 eV per atom and 147 volumes by 2.2% on average."}, "notes": ["A learned potential took the relaxation's first steps, and DFT finished it. No distortion of lower symmetry was looked for, except any that an order of spins or orbitals brings, so the crystal may be unstable against one.", "The values with spin–orbit coupling rest on a further run, with no atom moved and the spins started along c. All the others leave it out. With Pa to Cm we haven't tested the coupling's effect on the formation energy, which can differ much between functionals.", "The hull is built from a list of measured and predicted phases of these elements, in the same method. Most of those were relaxed by a learned potential and then loosely by DFT, which in a few left the potential's cell as it was.", "In our tests the cohesive energies of Th to Cm missed by up to 1 eV per atom.", "The states at the Fermi level are averaged over about 0.1 eV.", "Our list of phases has no other structure of this formula, so none was compared.", "A partly filled 5f shell has several states in r²SCAN, and a calculation can end in one that is up to 0.1 eV per atom above the lowest, with another gap and another ranking of the magnetic orders. In our tests, r²SCAN's volumes for metals with moments on uranium ran from 4% too small to 7% too large.", "The moments on uranium are the spins alone, without the orbital moment, which opposes the spin and is usually as large or larger. The real moments on uranium, and their order, may be quite different, and in many such metals they vanish.", "Uranium has no stable isotope, so this crystal is radioactive.", "DFT can miss strong correlation in the 5f bands of uranium, so the real states at the Fermi level may be quite different."], "caution": "Some of these results are doubtful; see the notes after them.", "structure": {"cell": {"a": 7.449}, "sites": [["U", "4a", 0, 0, 0], ["B", "48i", 0.5, 0.1696, 0.1696]], "relaxed_in": "r²SCAN", "before_relaxation": {"source": "a measured one from the Crystallography Open Database", "space_group": "Fm-3m", "cell": {"a": 7.468}, "sites": [["U", "4a", 0, 0, 0], ["B", "48i", 0.5, 0.166, 0.166]]}}, "values": {"formation_energy_eV_per_atom": -0.279, "energy_above_hull_meV_per_atom": 0, "cohesive_energy_eV_per_atom": 6.41, "band_gap_eV": 0.0, "states_at_fermi_level_per_eV_per_atom": 0.24, "unenhanced_sommerfeld_coefficient_mJ_per_K2_per_mol_of_atoms": 0.57, "density_g_per_cm3": 5.91, "volume_Å3_per_atom": 7.95, "magnetic_order": "antiferromagnetic", "kind_of_order_is_decided_in_this_method": true, "net_moment_μB_per_formula_unit": 0.0, "formation_energy_with_spin_orbit_eV_per_atom": -0.287, "band_gap_with_spin_orbit_eV": 0.0, "states_at_fermi_level_with_spin_orbit_per_eV_per_atom": 0.3, "dimensions_of_bonding": 3, "is_polar": false, "nearest_neighbours_Å": {"B–B": 1.69, "U–B": 2.77}, "neighbours": {"U": "24 B at 2.77 Å", "B": "5 B (1 at 1.69 and 4 at 1.79 Å) and 2 U at 2.77 Å"}, "lowest_mixture_of_other_formulas": [{"formula": "B", "share_of_atoms": 0.615}, {"formula": "UB4", "space_group": "P4/mbm", "share_of_atoms": 0.385, "formation_energy_eV_per_atom": -0.564, "structure_is_from": "the Materials Project"}], "energy_above_that_mixture_meV_per_atom": -62}, "measured": ["Measured at an unlisted temperature: a = 7.468 Å (Blum and Bertaut, Acta Crystallographica, 1954; COD 1008115). The relaxed volume is 0.8% smaller. In the measured cell, the relaxed fractional coordinates put every atom within 0.04 Å of its measured place.", "Measurements find no magnetic order (quoted by Yamagami and Hasegawa, Journal of the Physical Society of Japan, 1991).", "The measured bulk modulus is 249 GPa (quoted by Hou, arXiv:cond-mat/0607183, 2006).", "The measured Sommerfeld coefficient is 20 mJ/K² per mole of formula units (quoted by Yamagami and Hasegawa, Journal of the Physical Society of Japan, 1991).", "Measured: Sommerfeld coefficient 1.54 mJ/(K² mol of atoms).", "Measured: density 5820 kg/m³ (UB12 type).", "Measured: density 5.82 g/cm³ (UB12 type, theoretical (X-ray) density).", "Measured: formation enthalpy -433.2 kJ/mol, or -0.3454 eV/atom (298 K).", "Measured: formation enthalpy -103.5 kcal/mol (298 K).", "Measured: volume 8.01 Å³/atom (diffraction)."], "notes_on_the_results": {"notes": ["The formation energy is relative to α-U and α-rhombohedral B.", "The relaxed crystal is itself among the listed phases, one from the Materials Project, and the Materials Project or the COD lists a sample in its space group.", "Only some starts reach its moments, and DFT often gives such a metal moments that the real one lacks, so this one's may not be real.", "Spin–orbit coupling takes its largest spin moment from 0.92 to 0.44 μB."]}, "run_times": {"relaxation_and_ground_state": ["r²SCAN single point, 8 runs (13 atoms): from 3 s (7×7×7 k-mesh, light settings) to 15 s (7×7×7 k-mesh, spin-polarised, light settings) on 4 vCPUs (AMD EPYC), summing to 54 s.", "r²SCAN single point, 4 runs (spin-polarised): from 7 s (26 atoms, 256 k-points, light settings) to 26 s (26 atoms, 512 k-points) on 16 vCPUs (AMD EPYC), summing to 59 s.", "r²SCAN relaxation, 2 runs (13 atoms, 7×7×7 k-mesh): 10 s (4 steps) and 13 s (5 steps) on 4 vCPUs (AMD EPYC).", "r²SCAN relaxation (26 atoms, 196 k-points, spin-polarised, 4 steps): 38 s on 16 vCPUs (AMD EPYC).", "r²SCAN single point with band energies (26 atoms, 512 k-points, bands at 150 k-points, spin-polarised): 32 s on 16 vCPUs (AMD EPYC).", "r²SCAN single point with density of states (26 atoms, 108 k-points, 864-point k-mesh for the density of states, spin-polarised): 25 s on 16 vCPUs (AMD EPYC).", "r²SCAN+SOC single point with density of states (26 atoms, 108 k-points, 864-point k-mesh for the density of states): 6.0 min on 16 vCPUs (AMD EPYC).", "Together these used 2.4 vCPU-hours."]}}